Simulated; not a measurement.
{"formula": "CaLaIrCu", "space_group": "Amm2", "property": "Mössbauer parameters", "of": {"nucleus": "193Ir"}, "method": {"name": "r²SCAN", "program": "dft", "known_error": "These runs use's own PAW data, which differ from the ground state's."}, "notes": ["Spin–orbit coupling is left out, which can move the gradients at and beside Ir. In our tests it moved some heavy elements' by next to nothing, and Bi's in Bi₂Se₃ by over half.", "Where the asymmetry is near 1, the signs and Vzz's axis say little."], "values": {"sites": {"Ir": {"isomer_shift_mm_per_s": 2.31, "quadrupole_splitting_mm_per_s": -3.01, "Vzz_1e21_V_per_m2": -17.2, "asymmetry": 0.92, "Vzz_axis": "along c"}}}, "structure": {"cell": {"a": 4.123, "b": 4.085, "c": 11.168}, "sites": [["Ca", "2a", 0, 0, 0], ["La", "2b", 0.5, 0, 0.2795], ["Ir", "2a", 0, 0, 0.7135], ["Cu", "2b", 0.5, 0, 0.574]], "relaxed_in": "r²SCAN", "starting_structure": "a calculated one from the Open Quantum Materials Database"}, "ground_state": {"method": "r²SCAN", "program": "dft", "energy_above_hull_meV_per_atom": 4, "magnetic_order": "none"}, "notes_on_the_results": {"notes": ["The parameters are for atoms at rest. Velocities are for the γ ray of 73 keV. The splitting has the sign of eQVzz, for the ground level's tabulated quadrupole moment Q of +751 mb (Stone, IAEA, INDC(NDS)-0833, 2021).", "By Löwdin's projections in the DFT code, Ir's d orbitals hold 8.27 electrons, and dxy + dx²−y² − (dxz + dyz)/2 − dz² is +0.01, with z along the axis of Vzz. These counts move charge from anions to cations, so they compare only between sites with like neighbours, and to about 0.03 electron. A positive imbalance makes Vzz more positive, but uneven p orbitals, which aren't counted, often outweigh it.", "The isomer shift is against Ir metal, from the density at the nucleus by a straight line that is fitted to the measured shifts of 7 sites. So few sites make the known error itself unsure, and five of them are complex ions, which we calculated in salts of our own choice."]}, "run_times": {"this_property": ["r²SCAN single point with electric field gradients (4 atoms, 11,172 k-points): 98 s on 16 vCPUs (Intel Xeon).", "r²SCAN single point with electric field gradients on a coarser k-mesh as a check (4 atoms, 4,200 k-points): 2.6 min on 4 vCPUs (Intel Xeon).", "r²SCAN single point (4 atoms, 2,304 k-points): 65 s on 4 vCPUs (AMD EPYC).", "Together these used 41 vCPU-minutes."]}}